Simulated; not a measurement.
{"formula": "In2AlSb3", "space_group": "I-4m2", "property": "point defect", "of": {"defect": "Al on In's site"}, "method": {"name": "HSE06 supercell at one k-point, with the atoms held where r²SCAN+rVV10 left them after a search in PBEsol, and corrected for its size", "program": "VASP 6.6.1, with our DFT code for the band gap and the permittivities, and pydefect 0.10.1 for the correction", "known_error": "This sort of defect wasn't checked systematically, but donors' levels deeper than 0.1 eV were 0.3 eV from measured ones on average, and anion vacancies' 0.5 eV."}, "notes": ["Charges from +2 to −2 were calculated, in a supercell of 54 atoms whose images lie 13.6 Å apart. There, at one mean-value k-point, away from Γ, VASP relaxed 13 defect structures with PBEsol, and then, with r²SCAN+rVV10, the best at each charge that the defect held. A relaxation stops, often at its first step in the second functional, once it is predicted to gain under 4 meV more in the first or 8 meV in the second, and that gain is counted. One that runs out of steps may have up to 50 meV left. The size correction (after Kumagai and Oba) uses a static permittivity of 14.4 to 14.7 by axis.", "An electron that might trap itself beside it wasn't sought. Only the nearest neighbours are listed, so longer bonds may be left out.", "The remaining notes are on the crystal's structure and ground state.", "Without spin–orbit coupling, a narrow gap in r²SCAN+rVV10 of a compound of Sb, Te, Hg or Tl can be too wide as well as too narrow.", "With spin–orbit coupling a gap in r²SCAN+rVV10 is usually too narrow, so it needn't be nearer the real one than the gap without."], "structure": {"cell": {"a": 4.519, "c": 19.214}, "sites": [["In", "4e", 0, 0, 0.3365], ["Al", "2a", 0, 0, 0], ["Sb", "2c", 0, 0.5, 0.25], ["Sb", "4f", 0, 0.5, 0.5762]], "relaxed_in": "r²SCAN+rVV10", "starting_structure": "a calculated one, made by putting other elements into a structure from the Materials Project or the Crystallography Open Database and relaxing it with the learned potential PET-OMat"}, "values": {"host_band_gap_eV": 0.94, "stable_charges": [0], "transition_levels": []}, "ground_state": {"method": "r²SCAN+rVV10", "program": "our DFT code", "energy_above_hull_meV_per_atom": 8, "magnetic_order": "none"}, "notes_on_the_results": {"notes": ["VASP then ran HSE06 on one of the defect's structures and on the perfect cell, with the atoms held. Those are the states that were stable in r²SCAN or might become so, and the hybrid hasn't tested any other charge. The valence-band top is the perfect cell's highest level, moved by r²SCAN's step from its k-point to the true top, and the gap of 0.9 eV is HSE06's by our DFT code. These values leave out spin–orbit coupling, which narrows the ground state's gap by 0.21 eV.", "The defect is neutral at every Fermi level, with no level found in the gap. No positive state was found to be stable in the gap. No negative state was found to be stable in the gap.", "Counting from the valence-band top, the study from r²SCAN+rVV10's energies, in the same gap, has no level in the gap.", "At a charge of 0, it has 4 Sb at 2.69 Å, where In had 4 Sb at 2.81 Å."]}, "run_times": {"this_property": ["Our DFT code, r²SCAN single point, 2 runs (6 atoms): 7 s (75 k-points) and 12 s (243 k-points) on 4 vCPUs (AMD EPYC).", "Our DFT code, r²SCAN single point with band energies, 3 runs (6 atoms, 147 k-points): from 7 s (bands at 4 k-points) to 18 s (bands at 65 k-points) on 4 vCPUs (AMD EPYC), summing to 33 s.", "Our DFT code, HSE06 single point (6 atoms, 72 k-points): 26 s on 16 vCPUs (AMD EPYC).", "Our DFT code, r²SCAN DFPT Γ-point phonons, permittivity and Born charges with their ground state (6 atoms, 243 k-points, further k-points of its own for the field's response): 49 s on 16 vCPUs (AMD EPYC).", "pydefect, finite-size charge corrections, 12 runs: 2 to 4 s each on 4 vCPUs, summing to 29 s.", "Its runs, timed or not, include those on the perfect crystal, and the semilocal search for the defect's structures."]}}